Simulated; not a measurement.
{"formula": "BaGaAlO4", "space_group": "C2", "property": "Seebeck coefficient against doping and temperature", "of": {"carriers": "electrons"}, "method": {"name": "Boltzmann equation at a constant relaxation time, on HSE06's bands with spin–orbit coupling, as our own script fitted them to its levels and r²SCAN's", "program": "The DFT code and BoltzTraP2 26.3.1", "known_error": "In our only tests with gaps over 1 eV in r²SCAN, on three oxides and TiCoSb, whose gaps reach 2.2 eV, it fell short of all 14 measured coefficients, typically by a third. Our checks add no k-points between the lines that a note describes, so a value can occasionally be off by several times what they show, above all where many bands cross near an edge, as in a supercell."}, "notes": ["Each mass is that of one parabolic band with as many electrons and the same conductivity or Seebeck coefficient.", "The values without an axis are for grains of all orientations side by side. In so low a symmetry the axes are the conductivity's principal ones, which are found anew at each doping and temperature.", "While one sign of carrier conducts, the coefficient depends on how the relaxation time changes with energy, and not on its length. The second set of values has scattering in proportion to the density of states, which in doped crystals missed measurements by more, nearly always falling short, and sometimes had the wrong sign.", "The highest power factor is sought among the dopings of 10¹⁷ to 10²¹ per cm³ that give the coefficient the carriers' own sign, and leave the Fermi level within 0.5 eV of the gap.", "Doping only moves the Fermi level in the static crystal's bands, which is crude at 10²¹ per cm³. Phonon drag and polarons are left out, and whether the crystal can be so doped or so heated isn't calculated.", "The remaining notes are on the crystal's structure and ground state.", "The gap in r²SCAN is typically 20 to 30% too narrow, by our tests."], "caution": "Some of these results are doubtful; see the notes after them.", "structure": {"cell": {"a": 9.173, "b": 5.259, "c": 8.917, "beta": 91.87}, "sites": [["Ba", "4c", 0.008, 0, 0.24], ["Ga", "4c", 0.1656, 0.47, 0.5551], ["Al", "4c", 0.1669, 0.522, 0.9451], ["O", "2a", 0, 0.6476, 0], ["O", "2b", 0, 0.2884, 0.5], ["O", "4c", 0.1657, 0.5815, 0.7507], ["O", "4c", 0.1797, 0.7475, 0.435], ["O", "4c", 0.1829, 0.194, 0.9803]], "relaxed_in": "r²SCAN", "starting_structure": "a calculated one from the Alexandria database"}, "values": {"net_doping_per_cm3": [1e+18, 1e+19, 1e+20, 1e+21], "seebeck_coefficient_microvolt_per_K": {"300 K": [-382, -193, -58, null], "600 K": [-472, -277, -109, null], "900 K": [-525, -329, -148, null]}, "seebeck_coefficient_with_scattering_by_density_of_states_microvolt_per_K": {"300 K": [-338, -154, -36, null], "600 K": [-424, -231, -73, null], "900 K": [-475, -279, -105, null]}, "seebeck_coefficient_by_axis_microvolt_per_K": {"best conducting": {"300 K": [-382, -194, -59, null], "600 K": [-473, -278, -110, null], "900 K": [-527, -330, -151, null]}, "second": {"300 K": [-382, -194, -59, null], "600 K": [-473, -278, -110, null], "900 K": [-527, -330, -150, null]}, "third": {"300 K": [-381, -192, -57, null], "600 K": [-470, -275, -106, null], "900 K": [-521, -325, -143, null]}}, "conductivity_over_relaxation_time_1e18_per_ohm_m_s": {"300 K": [0.066, 0.66, 6.2, null], "600 K": [0.064, 0.64, 6.1, null], "900 K": [0.062, 0.62, 5.9, null]}, "conductivity_over_relaxation_time_by_axis_1e18_per_ohm_m_s": {"best conducting": {"300 K": [0.07, 0.7, 6.7, null], "600 K": [0.069, 0.68, 6.6, null], "900 K": [0.067, 0.67, 6.4, null]}, "second": {"300 K": [0.067, 0.67, 6.3, null], "600 K": [0.065, 0.65, 6.2, null], "900 K": [0.063, 0.63, 6.1, null]}, "third": {"300 K": [0.061, 0.6, 5.6, null], "600 K": [0.058, 0.58, 5.5, null], "900 K": [0.056, 0.55, 5.2, null]}}, "fermi_level_above_the_conduction_band_bottom_eV": {"300 K": [-0.05, 0.02, 0.18, null], "600 K": [-0.15, -0.03, 0.17, null], "900 K": [-0.28, -0.09, 0.14, null]}, "conductivity_mass_in_electron_masses": {"300 K": [0.43, 0.43, 0.45, null], "600 K": [0.44, 0.44, 0.46, null], "900 K": [0.45, 0.46, 0.47, null]}, "seebeck_mass_in_electron_masses": {"300 K": [0.42, 0.42, 0.43, null], "600 K": [0.42, 0.42, 0.43, null], "900 K": [0.43, 0.43, 0.43, null]}, "highest_power_factor_over_relaxation_time_1e10_W_per_m_K2_s": {"300 K": 2.7, "600 K": 7.4, "900 K": 13}, "doping_at_that_power_factor_per_cm3": {"300 K": 2e+19, "600 K": 7e+19, "900 K": 1e+20}, "seebeck_coefficient_at_that_power_factor_microvolt_per_K": {"300 K": -131, "600 K": -132, "900 K": -138}, "gap_of_these_bands_eV": 5.35}, "ground_state": {"method": "r²SCAN", "program": "dft", "energy_above_hull_meV_per_atom": 14, "magnetic_order": "none"}, "notes_on_the_results": {"notes": ["The bands are r²SCAN's, corrected by a fit to HSE06's own levels at 41 k-points. Near the edges the fit misses a point that is left out of it by about 1 meV, on average.", "The bands have a gap of 5.35 eV, against a gap of 4.30 eV in r²SCAN with spin–orbit coupling.", "Within 0.3 eV of their bottom, the conduction bands have minima at Γ (one valley).", "The sums count the calculated bands' states within 1.2 eV of the band edges, with BoltzTraP2's limit on the Fermi function's argument (fd._FD_XMAX) set to 60. For the second set, our script finds the mean squared velocity at each energy in bins of 0.005 meV, on up to eight randomly shifted k-meshes.", "BoltzTraP2 interpolated the bands from 533 k-points that symmetry leaves distinct, and misses further points near the edges by about 1 meV. The crystal's lattice planes lie up to 8.9 Å apart, so each k-point near a band edge was put on a line of 12 across the zone, at right angles to those planes. As a check, the sums were repeated with lines of half as many, and with a Fourier series that is smoother from one line to the next, each time with other random shifts. That changes the given tables of Seebeck coefficients and conductivities by 1% or less, with a coefficient's size taken as at least 86 μV/K and at most 500.", "A null Seebeck coefficient at one doping is where the Fermi level would lie over 0.5 eV beyond the gap, which wasn't calculated."]}, "run_times": {"this_property": ["r²SCAN+SOC single point with band energies, 4 runs (14 atoms, 50 k-points): from 7 s (bands at 11 k-points) to 44 s (bands at 90 k-points) on 16 vCPUs, summing to 95 s.", "Gaussian-process model of a hybrid's correction to the bands, 3 runs: 1 to 2 s each on 4 vCPUs (AMD EPYC), summing to 4 s.", "HSE06+SOC single point with band energies, 2 runs (14 atoms, 24 k-points, light settings): 4.9 min (bands at 12 k-points) and 5.6 min (bands at 18 k-points) on 16 vCPUs (Intel Xeon).", "r²SCAN+SOC single point with band energies, 3 runs (14 atoms, 50 k-points): from 59 s to 3.1 min (both of those: bands at 127 k-points) on 16 vCPUs (Intel Xeon), summing to 5.2 min.", "BoltzTraP2, band interpolation and Boltzmann transport, 3 runs (14 atoms, 24 bands): from 46 s (533 irreducible k-points) to 51 s (347 irreducible k-points) on 4 vCPUs (AMD EPYC), summing to 2.4 min.", "BoltzTraP2, band interpolation and search for valleys (14 atoms, 24 bands, 157 irreducible k-points): 6 s on 4 vCPUs (AMD EPYC).", "Together these used 4.8 vCPU-hours."]}}